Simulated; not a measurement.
{"formula": "HoPd3S4", "space_group": "Pm-3n", "property": "orbital make-up of the electronic states", "method": {"name": "r²SCAN, with Löwdin's projections of the states", "program": "our DFT code", "known_error": "In our tests on 61 crystals, our DFT code and VASP agreed within 0.05 eV on a centre and 1 point on a share nine times in ten, but another choice of orbitals often changes a share by 10 to 60% of itself, and typically moves a centre by 0.1 eV, or by 0.3 for an early metal's d and 0.7 for a metal's p."}, "notes": ["Our DFT code projects the states on free atoms' orbitals, made orthogonal by Löwdin's method, and our own script averages over energy, so counts and shares are approximate.", "A shell's centre is the mean energy of the middle 80% of its filled states, over all its element's atoms, and its marks are the means around their 10% and 90% points. Its count includes its share of the bonds, so a formally empty shell has one too.", "Energies are from the Fermi level, and states are counted down to −12 eV, or −17 for Ho 5d and S 3p. A shell may have gaps between its marks, so its centre is a mean and needn't be a level. Weight in a distant band can pull a mark far out, and the centre too.", "Densities of states are of both spins, and are converged to about 5%, except beside narrow peaks and in dips. Those at the Fermi level are averaged over about 0.1 eV, so beside a steep edge they take in its tail.", "The rest of the states lies in shells that aren't named, such as most elements' outer s, or in no orbital, as between the atoms. Most metals' empty p shells aren't projected on, so their neighbours' counts and shares take in part of that weight.", "The d shell of Ho is wide enough to take in part of the neighbours' states, so its weight in the filled states and at the Fermi level can be too high.", "The remaining notes are on the crystal's structure and ground state.", "Ho is calculated as trivalent, with its 4f electrons held in the core, so their moment and levels are left out. Its PAW file is pslibrary's, regenerated with an added f projector that was set by agreement with VASP."], "structure": {"cell": {"a": 6.658}, "sites": [["Ho", "2a", 0, 0, 0], ["Pd", "6c", 0.25, 0, 0.5], ["S", "8e", 0.25, 0.25, 0.25]], "relaxed_in": "r²SCAN", "starting_structure": "a calculated one from the Materials Project"}, "values": {"filled_shells": {"Ho 5d": {"electrons_per_atom": 1.8, "centre_eV": null, "lower_mark_eV": null, "upper_mark_eV": -2.0}, "Pd 4d": {"electrons_per_atom": 9.0, "centre_eV": -3.39, "lower_mark_eV": -6.1, "upper_mark_eV": -1.7}, "S 3p": {"electrons_per_atom": 4.5, "centre_eV": -4.54, "lower_mark_eV": -6.7, "upper_mark_eV": -1.8}}, "states_at_the_fermi_level_per_eV_per_atom": 0.42, "mean_states_per_eV_per_atom_in_ranges_from_the_fermi_level": {"−1.5 to 0 eV": 0.22, "−0.3 to 0 eV": 0.3, "0 to 0.3 eV": 0.24, "0 to 1.5 eV": 0.34}, "shares_at_the_fermi_level_percent": {"Pd 4d": 45, "S 3p": 36, "Ho 5d": 1, "the rest": 18}, "states_at_the_fermi_level_per_eV_per_atom_of_its_element": {"Ho 5d": 0.025, "Pd 4d": 0.51, "S 3p": 0.31}}, "ground_state": {"method": "r²SCAN", "program": "our DFT code", "energy_above_hull_meV_per_atom": 9, "magnetic_order_without_4f_moments": "none"}, "notes_on_the_results": {"notes": ["Part of Ho 5d lies far down, among the s bands, which pull its lower mark down to −13.8 eV, and can pull its centre too, which comes out at −5.23 eV, so neither is given as a value.", "Within 1.5 eV of the Fermi level the density of states, per eV and atom and averaged over about 0.1 eV, is highest (0.86) at the lower end of that range. Within 1.5 eV of the Fermi level it is lowest (0.020) at −0.95 eV."]}, "run_times": {"this_property": ["Our DFT code, r²SCAN single point with density of states (16 atoms, 6×6×6 k-mesh, 10×10×10 k-mesh for the density of states): 16 s on 16 vCPUs (AMD EPYC)."]}}